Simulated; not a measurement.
{"formula": "MgAu2F8", "space_group": "P2_1/c", "property": "quasiparticle band gap", "method": {"name": "G₀W₀ from r²SCAN, without phonons or spin–orbit coupling, but for the values that name the coupling", "program": "dft", "known_error": "In our tests on 16 semiconductors with heavy atoms, none an oxide, G₀W₀ from r²SCAN missed the measured band gap by 0.2 eV on average without spin–orbit coupling, and by 0.13 with it."}, "notes": ["For the gap with spin–orbit coupling, each band edge is moved as the coupling moves it in r²SCAN.", "Excitons absorb light below this gap: in our calculations on halides by 0.1 eV in a network with a narrow gap, as in PbI₂, and by 0.5 to 2.3 eV where the gap is wide or the complexes are separate, as in NaCl, LiF and Cs₂TiBr₆.", "The DFT code gives the quasiparticle levels, and our own scripts extrapolate them in plane waves and k-points and interpolate them onto a denser mesh of k-points.", "Coordinates of k are in the reciprocal axes of the conventional cell."], "caution": "Some of these results are doubtful; see the notes after them.", "structure": {"cell": {"a": 5.494, "b": 5.543, "c": 10.694, "beta": 109.55}, "sites": [["Mg", "2a", 0, 0, 0], ["Au", "4e", 0.3715, 0.206, 0.3363], ["F", "4e", 0.0739, 0.0986, 0.19], ["F", "4e", 0.1671, 0.2109, 0.4553], ["F", "4e", 0.3251, 0.6866, 0.521], ["F", "4e", 0.4287, 0.6974, 0.2788]], "relaxed_in": "r²SCAN", "starting_structure": "a measured one from the Crystallography Open Database"}, "values": {"band_gap_eV": 6.16, "gap_type": "indirect, but nearly direct", "valence_top_at": "zone-boundary point k = (0.5, 0.5, −0.5)", "conduction_bottom_at": "zone-boundary point k = (0.5, 0, 0)", "least_direct_gap_eV": 6.17, "least_direct_gap_at": "zone-boundary point k = (0.5, 0.5, 0)", "numerical_error_eV": 0.08, "quasiparticle_weight_at_valence_top": 0.79, "quasiparticle_weight_at_conduction_bottom": 0.81, "gap_between_the_same_states_in_r²SCAN_eV": 2.57, "gap_between_the_same_states_with_bare_exchange_eV": 13.4, "band_gap_with_spin_orbit_eV": 6.01, "least_direct_gap_with_spin_orbit_eV": 6.04}, "ground_state": {"method": "r²SCAN", "program": "dft", "energy_above_hull_meV_per_atom": 0, "band_gap_eV": 2.57, "band_gap_with_spin_orbit_eV": 2.43, "magnetic_order": "none"}, "notes_on_the_results": {"notes": ["Other k-points, in another valley or along a flat band, lie so near an edge in energy that whether the gap is direct is too close to tell. Taken at face value, the valence band is about as high at the zone-boundary point k = (0.5, 0.5, 0) as at the zone-boundary point k = (0.5, 0.5, −0.5), and the conduction band is 0.01 eV higher at the zone-boundary point k = (0.5, 0.5, 0) than at the zone-boundary point k = (0.5, 0, 0).", "In r²SCAN the valence-band top is at the zone-boundary point k = (0, 0.5, 0.5), where G₀W₀'s band is too near its own top to tell which is higher.", "On 18 k-points, with the screening and the empty bands cut off at 100 eV, G₀W₀'s gap is an unconverged 6.04 eV. Extrapolating the mesh, from 8 and 18 points, changes that by −0.01 eV. Extrapolating the basis, by runs with harder PAW files and cutoffs of up to 260 eV on a coarser mesh, and by a remainder that is fitted to higher cutoffs in small cells, changes it by +0.13 eV. An edge lies between the mesh's points, where the correction is interpolated. The numerical error is about ±0.08 eV, mostly from the basis.", "G₀W₀ more than doubles r²SCAN's gap, so it depends more than usual on that start. In our tests on 14 such crystals, a start from HSE06 gave 0.1 to 1.3 eV more, with a median of 0.45.", "The remaining notes are on the crystal's structure and ground state.", "Learned potentials relaxed some other structures of this formula and put them higher, and DFT didn't calculate them, so one may still be lower."]}, "run_times": {"this_property": ["G₀W₀@r²SCAN quasiparticle energies with their ground state, 4 runs (22 atoms): from 16 s (2 k-points, 801 bands, 100 eV screening cutoff) to 92 s (2 k-points, 1,581 bands, 165 eV screening cutoff) on 4 vCPUs (AMD EPYC), summing to 3.2 min.", "G₀W₀@r²SCAN quasiparticle energies with their ground state, 2 runs (22 atoms): 26 s (18 k-points, 801 bands, 100 eV screening cutoff) and 70 s (2 k-points, 3,026 bands, 260 eV screening cutoff) on 16 vCPUs (AMD EPYC).", "r²SCAN single point with band energies (22 atoms, 36 k-points, bands at 7 k-points): 15 s on 4 vCPUs (AMD EPYC).", "r²SCAN+SOC single point with band energies (22 atoms, 36 k-points, with a search for the band edges over many further k-points): 17 s on 16 vCPUs (AMD EPYC).", "Together these used 44 vCPU-minutes."]}}